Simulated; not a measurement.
{"formula": "La4SnAs2S", "space_group": "P2/m", "property": "orbital make-up of the electronic states", "method": {"name": "r²SCAN+rVV10, with Löwdin's projections of the states", "program": "our DFT code", "known_error": "In our tests on 61 crystals, our DFT code and VASP agreed within 0.05 eV on a centre and 1 point on a share nine times in ten, but another choice of orbitals often changes a share by 10 to 60% of itself, and typically moves a centre by 0.1 eV, or by 0.3 for an early metal's d and 0.7 for a metal's p."}, "notes": ["Our DFT code projects the states on free atoms' orbitals, made orthogonal by Löwdin's method, and our own script averages over energy, so counts and shares are approximate.", "A shell's centre is the mean energy of the middle 80% of its filled states, over all its element's atoms, and its marks are the means around their 10% and 90% points. Its count includes its share of the bonds, so a formally empty shell has one too.", "Energies are from the Fermi level, and states are counted down to −12 eV, or −17 for La 5d, Sn 5s, Sn 5p, As 4s, As 4p and S 3p. A shell may have gaps between its marks, so its centre is a mean and needn't be a level. Weight in a distant band can pull a mark far out, and the centre too.", "Densities of states are of both spins, and are converged to about 5%, except beside narrow peaks and in dips. Those at the Fermi level are averaged over about 0.1 eV, so beside a steep edge they take in its tail.", "The rest of the states lies in shells that aren't named, such as most elements' outer s, or in no orbital, as between the atoms. Most metals' empty p shells aren't projected on, so their neighbours' counts and shares take in part of that weight.", "The d shell of La is wide enough to take in part of the neighbours' states, so its weight in the filled states and at the Fermi level can be too high.", "The f shell of La is empty in the free atom, so its count is mixed in from other states, and its weight in the filled states and at the Fermi level depends much on the projection.", "These states are calculated without spin–orbit coupling, which would split Sn 5p."], "structure": {"cell": {"a": 7.606, "b": 4.37, "c": 7.629, "beta": 109.28}, "sites": [["La", "2m", 0.2524, 0, 0.7442], ["La", "2n", 0.2603, 0.5, 0.259], ["Sn", "1a", 0, 0, 0], ["As", "1f", 0, 0.5, 0.5], ["As", "1g", 0.5, 0, 0.5], ["S", "1e", 0.5, 0.5, 0]], "relaxed_in": "r²SCAN+rVV10", "starting_structure": "a calculated one from the Alexandria database"}, "values": {"filled_shells": {"La 5d": {"electrons_per_atom": 2.0, "centre_eV": null, "lower_mark_eV": null, "upper_mark_eV": -0.6}, "La 4f": {"electrons_per_atom": 0.1, "centre_eV": -1.61, "lower_mark_eV": -4.5, "upper_mark_eV": -0.4}, "Sn 5s": {"electrons_per_atom": 1.3, "centre_eV": -6.51, "lower_mark_eV": -6.7, "upper_mark_eV": -5.6}, "Sn 5p": {"electrons_per_atom": 3.0, "centre_eV": -0.95, "lower_mark_eV": -3.0, "upper_mark_eV": -0.4}, "As 4s": {"electrons_per_atom": 1.5, "centre_eV": -10.05, "lower_mark_eV": -10.2, "upper_mark_eV": -9.8}, "As 4p": {"electrons_per_atom": 3.8, "centre_eV": -2.12, "lower_mark_eV": -2.9, "upper_mark_eV": -1.4}, "S 3p": {"electrons_per_atom": 4.7, "centre_eV": -3.73, "lower_mark_eV": -4.1, "upper_mark_eV": -2.8}}, "states_at_the_fermi_level_per_eV_per_atom": 0.17, "mean_states_per_eV_per_atom_in_ranges_from_the_fermi_level": {"−1.5 to 0 eV": 0.51, "−0.3 to 0 eV": 0.23, "0 to 0.3 eV": 0.16, "0 to 1.5 eV": 0.43}, "shares_at_the_fermi_level_percent": {"La 5d": 53, "Sn 5p": 26, "La 4f": 9, "As 4p": 8, "S 3p": 1, "the rest": 3}, "states_at_the_fermi_level_per_eV_per_atom_of_its_element": {"La 5d": 0.19, "La 4f": 0.03, "Sn 5s": 0.001, "Sn 5p": 0.36, "As 4s": 0.001, "As 4p": 0.059, "S 3p": 0.012}}, "ground_state": {"method": "r²SCAN+rVV10", "program": "our DFT code", "energy_above_hull_meV_per_atom": 69, "magnetic_order": "none"}, "notes_on_the_results": {"notes": ["Part of La 5d lies far down, among the s bands, which pull its lower mark down to −7.6 eV, and can pull its centre too, which comes out at −2.30 eV, so neither is given as a value.", "Within 1.5 eV of the Fermi level the density of states, per eV and atom and averaged over about 0.1 eV, is highest (1.04) at −0.90 eV. It stays above half of that from −1.08 to −0.43 eV. Within 1.5 eV of the Fermi level it is lowest (0.11) at −1.35 eV."]}, "run_times": {"this_property": ["Our DFT code, r²SCAN+rVV10 single point with density of states (8 atoms, 200 k-points, 1,215-point k-mesh for the density of states): 28 s on 16 vCPUs (AMD EPYC)."]}}